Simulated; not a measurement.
{"formula": "RuAs2", "space_group": "Pnnm", "property": "quasiparticle band gap", "method": {"name": "G₀W₀ from r²SCAN with the DFT code's correction for the incomplete basis, without phonons or spin–orbit coupling, but for the values that name the coupling", "program": "The DFT code, with the basis correction from", "known_error": "In our tests on 13 compounds of Ru, Pd, Os, Ir or Pt, G₀W₀ from r²SCAN with the basis correction and the self-energy's diagonal alone missed 8 measured band gaps by 0.1 eV on average (by 13% in the median) and by 0.3 at worst, and was too wide in 5 and too narrow in 3. It lay from 0.12 eV below to 0.54 eV above the 5 measured optical gaps, which excitons can lower, and differed from them by 10% in the median. Spin–orbit coupling was included in those tests."}, "notes": ["For the gap with spin–orbit coupling, each band edge is moved as the coupling moves it in r²SCAN.", "Coordinates of k are in the reciprocal axes of the conventional cell."], "structure": {"cell": {"a": 5.435, "b": 6.202, "c": 3.001}, "sites": [["Ru", "2a", 0, 0, 0], ["As", "4g", 0.1708, 0.3668, 0]], "relaxed_in": "r²SCAN", "starting_structure": "a measured one from the Crystallography Open Database"}, "values": {"band_gap_eV": 0.79, "gap_type": "indirect", "valence_top_at": "near k = (0.5, 0.5, 0.16)", "conduction_bottom_at": "near k = (0, 0, 0.25)", "least_direct_gap_eV": 1.12, "least_direct_gap_at": "near k = (0, 0.25, 0.25)", "numerical_error_eV": 0.26, "quasiparticle_weight_at_valence_top": 0.78, "quasiparticle_weight_at_conduction_bottom": 0.75, "gap_between_the_same_states_in_r²SCAN_eV": 0.58, "gap_between_the_same_states_with_bare_exchange_eV": 5.0, "band_gap_with_spin_orbit_eV": 0.8, "least_direct_gap_with_spin_orbit_eV": 1.12}, "measured": ["The measured band gap is 0.69 eV, an indirect gap, at an unstated temperature, from temperature-dependent resistivity, on a polycrystal, taken here to be of the form with space group Pnnm (Fischer et al., Physical Chemistry Chemical Physics, 2018).", "A measured gap includes the effects of vibrations and of spin–orbit coupling, which usually narrow it, and an optical one is lower again by the exciton's binding. Where the gap is indirect, a value that isn't said to be direct or indirect may be the lowest direct gap.", "Measured: band gap 0.69 eV (powder, temperature-dependent resistivity).", "Measured: optical gap 0.8 eV (powder, 295 K, approximate, diffuse reflectance).", "Measured: optical gap 0.8 eV (300 K, direct, approximate)."], "ground_state": {"method": "r²SCAN", "program": "dft", "energy_above_hull_meV_per_atom": 0, "band_gap_eV": 0.57, "magnetic_order": "none"}, "notes_on_the_results": {"notes": ["On 128 k-points, with the screening and the empty bands cut off at 100 eV, G₀W₀'s gap is an unconverged 1.02 eV between the final edge states. Extrapolating the mesh, from 64 and 128 points, changes that by 0.00 eV. The DFT code's own correction for the incomplete basis, taken from two further runs on that finer mesh, one without it and one with it and with the program's own choice of bands and screening cutoff, changes it by −0.23 eV. An edge lies between the mesh's points, where the correction is interpolated. The numerical error is about ±0.26 eV, mostly from the basis. The basis's share of that error isn't measured for this crystal, but is taken as 40% of the correction, and at least 0.25 eV.", "The compact d levels of Ru converge very slowly with the basis in GW, so where they form a band edge, the gap rests on the DFT code's correction for that basis, and may be off by a few tenths of an eV. Its accuracy isn't established for Ru, where the error may be larger.", "Spin–orbit coupling changes r²SCAN's gap by under 0.02 eV.", "As is usual, this G₀W₀ takes only the self-energy's diagonal, and linearises the quasiparticle equation. The weights Z are from the runs without the basis correction.", "The DFT code gives the quasiparticle levels and their correction for the basis, and our own scripts extrapolate them in k-points and interpolate them onto a denser mesh of k-points."]}, "run_times": {"this_property": ["G₀W₀@r²SCAN quasiparticle energies with their ground state (6 atoms, 64 k-points, 276 bands, 100 eV screening cutoff): 16 s on 4 vCPUs (AMD EPYC).", "G₀W₀@r²SCAN quasiparticle energies with their ground state (6 atoms, 128 k-points, 276 bands, 100 eV screening cutoff): 12 s on 16 vCPUs (AMD EPYC).", "r²SCAN single point with band energies, 2 runs (6 atoms, 224 k-points): 4 s (bands at 5 k-points) and 5 s (bands at 34 k-points) on 4 vCPUs (AMD EPYC).", "G₀W₀@r²SCAN quasiparticle energies without the basis correction, with their ground state (6 atoms, 128 k-points, 276 bands, 100 eV screening cutoff): 80 s on 4 vCPUs (Intel Xeon).", "G₀W₀@r²SCAN quasiparticle energies with the basis correction, with their ground state (6 atoms, 128 k-points, 203 bands, 100 eV screening cutoff): 75 s on 4 vCPUs (Intel Xeon).", "r²SCAN+SOC single point with band energies (6 atoms, 160 k-points, with a search for the band edges over many further k-points): 9 s on 16 vCPUs (AMD EPYC).", "Together these used 18 vCPU-minutes."]}}